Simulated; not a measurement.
{"formula": "CaZnVF6", "space_group": "P-31c", "property": "infrared spectrum", "method": {"name": "r²SCAN+U (U = 1 eV on V), from the harmonic vibrations at Γ and the Born charges, with those charges from Berry phases, and with the electronic permittivity in HSE06", "program": "dft", "known_error": "In our tests of r²SCAN on 200 measured infrared and Raman lines of 41 crystals, half of the frequencies were within 1.6% and nine in ten within 7%, soft ones worst, but no intensity was compared with a measurement; none of those tests was on a magnet."}, "notes": ["In our tests HSE06's electronic permittivity was 5% below the measured one in MnO, and 7 to 25% below PBEsol+U's in four oxides.", "By symmetry, the optical modes are 3A1g + 8Eg, seen in Raman spectra alone; 5A2u + 9Eu, seen in infrared spectra alone; and 4A1u + 5A2g, seen in neither.", "Only a few kinds of bond are examined in naming a mode's motion, so it may also stretch others.", "The lines are at their harmonic, transverse frequencies. Stability away from Γ wasn't calculated. Intensities are areas, averaged over directions and for a mole of the formula as it's written. A relative one has the largest as 100, and is null where symmetry forbids the line. Brackets give the direction of the field that is absorbed. Only the main shares of the kinetic energy are given.", "The remaining notes are on the crystal's structure and ground state.", "In our tests on five chlorides and bromides, the gap in r²SCAN with a U was up to 1.5 eV too narrow. We have tested no fluoride, whose gap may be several eV too narrow.", "r²SCAN+U can choose the wrong magnetic order, or give one to a crystal that really has none."], "caution": "The crystal's structure or ground state is in some doubt; see the notes after the results.", "values": {"infrared_active_lines": 14, "strongest_line_cm-1": 374, "its_intensity_km_per_mol": 701, "total_intensity_km_per_mol": 2117, "highest_polar_longitudinal_frequency_cm-1": 520, "lines": [{"frequency_cm-1": 94, "symmetry": "Eg", "relative_intensity": null, "raman_active": true, "kinetic_energy": "F 46%, Zn 32%, V 23%"}, {"frequency_cm-1": 104, "symmetry": "A2g", "relative_intensity": null, "raman_active": false, "kinetic_energy": "F 47%, Zn 45%"}, {"frequency_cm-1": 119, "symmetry": "Eu (⊥ c)", "relative_intensity": 0, "raman_active": false, "kinetic_energy": "F 90%"}, {"frequency_cm-1": 121, "symmetry": "A2u (∥ c)", "relative_intensity": 14, "raman_active": false, "kinetic_energy": "F 69%, Ca 19%"}, {"frequency_cm-1": 133, "symmetry": "A2g", "relative_intensity": null, "raman_active": false, "kinetic_energy": "V 49%, F 27%, Zn 24%"}, {"frequency_cm-1": 141, "symmetry": "A2u (∥ c)", "relative_intensity": 0, "raman_active": false, "kinetic_energy": "Zn 38%, V 33%, F 25%"}, {"frequency_cm-1": 154, "symmetry": "Eg", "relative_intensity": null, "raman_active": true, "kinetic_energy": "F 93%"}, {"frequency_cm-1": 169, "symmetry": "Eu (⊥ c)", "relative_intensity": 8, "raman_active": false, "kinetic_energy": "Ca 42%, F 30%, Zn 23%"}, {"frequency_cm-1": 188, "symmetry": "Eu (⊥ c)", "relative_intensity": 20, "raman_active": false, "kinetic_energy": "F 79%, Ca 17%"}, {"frequency_cm-1": 203, "symmetry": "Eg", "relative_intensity": null, "raman_active": true, "kinetic_energy": "F 75%, Zn 25%"}, {"frequency_cm-1": 209, "symmetry": "A1u", "relative_intensity": null, "raman_active": false, "kinetic_energy": "F 93%"}, {"frequency_cm-1": 221, "symmetry": "A2g", "relative_intensity": null, "raman_active": false, "kinetic_energy": "F 75%"}, {"frequency_cm-1": 221, "symmetry": "Eu (⊥ c)", "relative_intensity": 12, "raman_active": false, "kinetic_energy": "Ca 67%, F 17%"}, {"frequency_cm-1": 234, "symmetry": "A1g", "relative_intensity": null, "raman_active": true, "kinetic_energy": "F 100%"}, {"frequency_cm-1": 237, "symmetry": "A1u", "relative_intensity": null, "raman_active": false, "kinetic_energy": "Ca 74%, F 26%"}, {"frequency_cm-1": 244, "symmetry": "Eg", "relative_intensity": null, "raman_active": true, "kinetic_energy": "F 45%, V 30%, Zn 25%"}, {"frequency_cm-1": 248, "symmetry": "Eu (⊥ c)", "relative_intensity": 3, "raman_active": false, "kinetic_energy": "F 50%, Zn 25%"}, {"frequency_cm-1": 275, "symmetry": "A2u (∥ c)", "relative_intensity": 3, "raman_active": false, "kinetic_energy": "Ca 55%, F 18%, Zn 17%"}, {"frequency_cm-1": 276, "symmetry": "Eg", "relative_intensity": null, "raman_active": true, "kinetic_energy": "F 96%", "motion": "stretches Zn–F"}, {"frequency_cm-1": 289, "symmetry": "Eu (⊥ c)", "relative_intensity": 13, "raman_active": false, "kinetic_energy": "F 59%, Ca 25%"}, {"frequency_cm-1": 336, "symmetry": "A2u (∥ c)", "relative_intensity": 21, "raman_active": false, "kinetic_energy": "F 83%", "motion": "stretches Zn–F"}, {"frequency_cm-1": 340, "symmetry": "A2g", "relative_intensity": null, "raman_active": false, "kinetic_energy": "F 82%", "motion": "stretches Zn–F"}, {"frequency_cm-1": 343, "symmetry": "Eg", "relative_intensity": null, "raman_active": true, "kinetic_energy": "F 93%", "motion": "stretches V–F and Zn–F"}, {"frequency_cm-1": 346, "symmetry": "Eu (⊥ c)", "relative_intensity": 28, "raman_active": false, "kinetic_energy": "F 83%", "motion": "stretches Zn–F and V–F"}, {"frequency_cm-1": 371, "symmetry": "Eg", "relative_intensity": null, "raman_active": true, "kinetic_energy": "F 84%", "motion": "stretches Zn–F"}, {"frequency_cm-1": 374, "symmetry": "Eu (⊥ c)", "relative_intensity": 100, "raman_active": false, "kinetic_energy": "F 79%"}, {"frequency_cm-1": 396, "symmetry": "A1g", "relative_intensity": null, "raman_active": true, "kinetic_energy": "F 100%"}, {"frequency_cm-1": 399, "symmetry": "A2u (∥ c)", "relative_intensity": 53, "raman_active": false, "kinetic_energy": "F 62%, V 35%", "motion": "stretches V–F"}, {"frequency_cm-1": 404, "symmetry": "A1u", "relative_intensity": null, "raman_active": false, "kinetic_energy": "F 100%"}, {"frequency_cm-1": 415, "symmetry": "Eg", "relative_intensity": null, "raman_active": true, "kinetic_energy": "F 67%, V 31%", "motion": "stretches V–F"}, {"frequency_cm-1": 417, "symmetry": "Eu (⊥ c)", "relative_intensity": 27, "raman_active": false, "kinetic_energy": "F 70%, V 25%", "motion": "stretches V–F"}, {"frequency_cm-1": 452, "symmetry": "A1g", "relative_intensity": null, "raman_active": true, "kinetic_energy": "F 100%"}, {"frequency_cm-1": 478, "symmetry": "A1u", "relative_intensity": null, "raman_active": false, "kinetic_energy": "F 80%, Ca 20%"}, {"frequency_cm-1": 489, "symmetry": "A2g", "relative_intensity": null, "raman_active": false, "kinetic_energy": "F 69%, V 23%", "motion": "stretches V–F"}]}, "structure": {"cell": {"a": 5.331, "c": 9.693}, "sites": [["Ca", "2b", 0, 0, 0], ["Zn", "2c", "1/3", "2/3", 0.25], ["V", "2d", "2/3", "1/3", 0.25], ["F", "12i", 0.0074, 0.3512, 0.1367]], "relaxed_in": "r²SCAN+U (U = 1 eV on V)", "starting_structure": "a calculated one from the Alexandria database"}, "ground_state": {"method": "r²SCAN+U", "program": "dft", "energy_above_hull_meV_per_atom": 27, "magnetic_order": "ferromagnetic", "kind_of_order_is_decided_in_this_method": false}, "notes_on_the_results": {"notes": ["The Born charges, as means over directions and each element's atoms, are 2.47 for Ca, 2.19 for Zn, 1.98 for V and −1.11 for F. A line's dipole needn't follow from the mean Born charges, since their principal values run from −1.44 to −0.66 for F.", "The remaining notes are on the crystal's structure and ground state.", "The magnetic order is undecided, since the lowest states are too close to rank with confidence.", "The gap depends on the order: in r²SCAN+U and on the same k-points, another state, with opposed spins and no net moment, has a gap that is 0.09 eV wider."]}, "run_times": {"this_property": ["r²SCAN+U finite-difference Γ-point phonons with their ground state (18 atoms, 75 k-points, spin-polarised): 3.0 min on 16 vCPUs (Intel Xeon).", "r²SCAN+U single point with Berry-phase polarisation (18 atoms, 108 k-points, spin-polarised): 18 s on 4 vCPUs (Intel Xeon).", "r²SCAN+U single point with Berry-phase polarisation, 9 runs (18 atoms, 108 k-points, spin-polarised): 20 to 57 s each on 16 vCPUs (Intel Xeon), summing to 5.4 min.", "HSE06 single point (18 atoms, 32 k-points, spin-polarised): 51 s on 16 vCPUs (Intel Xeon).", "HSE06 DFPT permittivity and Born charges with their ground state (18 atoms, 32 k-points, further k-points of its own for the field's response, spin-polarised): 4.9 min on 32 vCPUs (Intel Xeon).", "Together these used 5.1 vCPU-hours."]}}